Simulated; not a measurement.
{"material": "amorphous SiO₂/largely crystalline HfO₂ with an oxide layer of 75% Sc and 25% C", "family": "dipole layers between amorphous silica and largely crystalline hafnia", "design": {"dopant": "Sc", "codopant": "C", "share": 25}, "added_cations_1e14_per_cm2": {"C": 1.81, "Sc": 5.44}, "method": "Learned potentials made this structure. NEP89 quenched the two films, and PET-MAD relaxed them, and then, with every mass set to 25 u, melted the middle of the stack at 5000 K, held it at 3200 K for 4.5 ps, cooled it to 1400 K in 9 ps and then to 100 K, and relaxed it. r²SCAN at 500 eV (PAW, Γ point, dipole correction) then relaxed it for up to 12 steps, towards 0.12 eV/Å. Atoms tagged 0 stayed where the potentials put them, and those tagged 2 moved as one body. The undoped stacks' and crystalline oxides' values were calculated beforehand in the DFT code, with the same PAW files. A threshold shift is the vacuum step of a blank, which is the same stack with a layer of HfO₂, less this stack's. In trials with C alone, no chain of bonds joined the silica to the hafnia in 12 of 16 cells. The shift of such a cell is that of two separate faces with the oxide between them, and not of a bonded gate stack. About half of the carbon was free CO₂.", "check_against_measurements": "This method missed its check: for six elements, differences between mean shifts were 0.32 V off, where 0.25 was allowed and predicting no change gives 0.44. That supports a large change's direction, and not its size. The other quantities are unchecked. No measured shift was compared for C. Measured with Sc alone, in other stacks: −0.05 V for a whole film of its oxide, with fixed charge taken out (Adachi et al., ECS Transactions 11(4), 157, 2007).", "limits": "There is no silicon channel, gate metal or fixed charge, and the layer was put at the interface by hand. The potentials have no explicit long-range electrostatics. PET-MAD's energies favour large dipoles more than r²SCAN's do, so it probably exaggerates differences between layers. The slab's free faces can set its gap. The melt's height is fixed by an assumed volume for each oxide, which the added thickness mostly repeats.", "note": "This is one small glass. Its step scatters from glass to glass by 0.6 to 1.2 V, depending on the layer, so only the mean of many is a prediction. A state's shares are as the DFT code divides it among the atoms, and another division would give other shares.", "zero_of_the_shifts": "The blank only adds HfO₂ to HfO₂, which should shift nothing, yet its vacuum step lies 0.26 ± 0.05 V from that of the stack with no layer, for an unknown cause. So the zero of these shifts is unsure by about that much, and those from the blank were mostly more negative than the measured ones. This layer's mean shift is negative from the blank and positive from the stack with no layer, so the calculation doesn't show which way it moves a threshold.", "threshold_shift_of_all_cells_V": {"mean": -0.112, "standard_error": 0.085, "cells": 128, "mean_from_the_stack_with_no_layer": 0.152}, "r2SCAN": {"vacuum_step_hafnia_less_silica_eV": -0.967, "slab_gap_eV": 3.817, "highest_filled_state_shares": {"Si": 0.0, "O": 0.96, "Hf": 0.04, "C": 0.0, "Sc": 0.0}, "lowest_empty_state_shares": {"Si": 0.01, "O": 0.27, "Hf": 0.14, "C": 0.01, "Sc": 0.57}, "threshold_shift_V": -1.054, "largest_force_left_eV_per_angstrom": 0.118, "dopants": {"C": {"effective_coordination_number": 2.97, "oxygen_bond_angstrom": 1.281, "share_of_its_oxygens_on_Si": 0.17, "share_of_its_oxygens_on_Hf": 0.33}, "Sc": {"effective_coordination_number": 4.72, "oxygen_bond_angstrom": 2.053, "share_of_its_oxygens_on_Si": 0.48, "share_of_its_oxygens_on_Hf": 0.48}}, "Si_O_Si_bridges": 42, "oxygens_on_one_Si": 12, "O_O_bonds": 0}, "structure_from_the_learned_potentials": {"cell_angstrom": [10.5, 10.5, 29.0], "elements": "Si O O Si O O Si O O O O O O O O O O O Si Si O Si O O O O Si Si O O Si O O Si Si O Si O Si Si O O O O Si Si O O O O O O O Si Si O O O Si Si Si O O Si O O O Si O O O Si O Hf Hf O Hf O O O Hf O O Hf O O O O O O Hf Hf Hf O O O O Hf O Hf Hf O O Hf Hf O O Hf O Hf Hf O Hf O Hf O Hf O O O O O Hf O O Hf O O O Hf O O O O O O O O O O O Hf O Hf O C O Sc O O Sc Sc O O C Sc O Sc O O Sc O O O O", "tags": "110110010111001001101111011001000100010100000111100100100011011010001010111222122112212221121211222211121221122221121111221122121121211221221112111111111111111111111", "positions_angstrom": [[4.283, 10.366, 11.514], [3.139, 6.457, 9.902], [6.627, 9.704, 5.378], [9.978, 0.925, 11.111], [4.944, 7.725, 15.33], [6.718, 4.893, 7.572], [4.509, 2.993, 8.285], [5.886, 2.925, 9.134], [7.6, 8.615, 7.669], [1.775, 3.196, 12.959], [5.824, 5.608, 11.999], [7.12, 9.708, 10.004], [5.556, 5.339, 5.234], [1.045, 4.351, 5.895], [4.071, 9.97, 9.927], [8.348, 3.036, 8.235], [1.243, 9.675, 5.509], [7.536, 4.682, 10.155], [1.642, 6.401, 10.598], [0.204, 8.68, 6.285], [4.019, 8.992, 12.309], [7.192, 10.263, 11.536], [4.23, 3.554, 12.224], [1.025, 7.813, 10.13], [4.457, 6.346, 7.354], [5.324, 1.841, 15.32], [4.802, 4.855, 12.977], [7.862, 9.688, 6.454], [9.864, 2.401, 6.198], [0.894, 4.96, 10.251], [4.021, 10.445, 8.394], [7.293, 3.114, 5.786], [2.915, 6.08, 5.261], [0.978, 3.352, 9.855], [3.371, 5.82, 8.417], [4.822, 3.277, 6.705], [7.117, 3.914, 8.815], [8.432, 0.838, 11.555], [1.555, 5.878, 6.151], [7.1, 5.975, 11.038], [3.652, 4.265, 8.834], [3.831, 10.454, 5.274], [1.917, 5.953, 7.732], [3.85, 1.557, 8.484], [6.113, 4.17, 6.233], [2.914, 2.607, 11.974], [6.688, 7.113, 9.914], [10.309, 5.704, 14.56], [5.768, 0.488, 11.746], [1.891, 1.73, 6.127], [5.171, 9.845, 7.413], [2.353, 2.771, 10.466], [8.015, 0.734, 6.943], [0.844, 2.901, 6.631], [8.89, 5.447, 15.401], [9.223, 9.119, 5.776], [2.683, 10.059, 7.559], [0.941, 3.118, 8.245], [10.457, 8.776, 9.442], [7.547, 8.342, 9.271], [2.395, 0.167, 6.072], [1.635, 6.552, 12.226], [7.803, 4.344, 15.072], [8.362, 2.306, 6.764], [10.407, 10.282, 10.051], [4.749, 7.971, 5.355], [0.517, 7.113, 5.893], [4.431, 6.442, 5.74], [9.072, 8.003, 9.682], [0.293, 8.938, 7.892], [10.326, 2.416, 10.583], [5.069, 9.499, 5.814], [0.588, 2.663, 17.25], [5.909, 9.264, 19.542], [6.572, 7.8, 16.504], [3.712, 9.138, 21.946], [4.829, 7.39, 22.235], [6.194, 0.387, 23.707], [9.974, 7.385, 20.168], [3.71, 5.643, 21.947], [4.827, 0.389, 22.232], [7.573, 4.423, 19.026], [7.482, 7.194, 18.278], [7.493, 9.132, 23.336], [3.712, 2.141, 21.945], [5.084, 8.669, 17.787], [8.962, 5.636, 21.947], [6.238, 2.133, 21.749], [8.637, 0.383, 23.758], [1.624, 9.561, 13.605], [6.216, 3.569, 16.122], [2.244, 9.137, 23.34], [1.008, 6.077, 19.585], [3.388, 3.891, 23.759], [3.104, 1.984, 15.642], [4.913, 3.982, 20.023], [8.637, 3.881, 23.757], [4.827, 3.892, 22.233], [8.642, 7.385, 23.764], [7.489, 2.132, 23.333], [7.906, 0.605, 17.751], [5.255, 4.516, 14.521], [0.712, 0.153, 20.055], [2.241, 2.139, 23.335], [6.052, 5.56, 19.288], [0.945, 3.889, 23.709], [8.964, 9.132, 21.946], [2.358, 9.439, 20.072], [5.322, 7.371, 20.091], [10.081, 7.384, 22.238], [10.077, 3.884, 22.234], [0.992, 9.128, 21.756], [7.492, 5.633, 23.336], [9.322, 1.661, 18.836], [9.189, 8.254, 18.566], [3.393, 7.391, 23.766], [0.685, 0.832, 18.245], [7.443, 9.534, 16.528], [4.623, 3.161, 17.494], [2.67, 1.97, 18.705], [6.24, 9.131, 21.752], [6.2, 7.385, 23.709], [4.6, 2.116, 19.237], [2.37, 7.513, 19.912], [6.195, 3.887, 23.707], [2.241, 5.64, 23.339], [2.318, 4.711, 15.524], [0.988, 2.133, 21.751], [4.289, 0.062, 20.116], [2.481, 3.324, 17.14], [6.239, 5.634, 21.751], [2.006, 5.132, 18.033], [0.99, 5.633, 21.753], [10.334, 4.337, 19.803], [9.834, 9.971, 17.575], [3.388, 0.39, 23.757], [8.961, 2.132, 21.943], [2.241, 9.805, 18.042], [0.95, 7.384, 23.714], [0.946, 0.389, 23.708], [2.431, 7.419, 15.612], [9.247, 3.615, 18.31], [7.858, 9.652, 19.345], [10.078, 0.383, 22.234], [8.284, 6.397, 12.032], [4.174, 1.291, 15.495], [8.138, 6.947, 15.276], [4.091, 5.949, 15.564], [3.619, 5.91, 13.471], [0.435, 0.552, 12.458], [1.015, 6.121, 16.426], [3.481, 8.967, 16.615], [4.09, 0.016, 15.526], [7.371, 9.117, 12.647], [0.566, 9.843, 12.992], [2.894, 7.915, 13.359], [3.314, 1.046, 12.081], [1.535, 4.965, 13.607], [10.125, 9.004, 12.866], [5.632, 5.563, 17.096], [8.571, 7.79, 13.302], [7.689, 2.489, 16.98], [9.564, 5.106, 16.861], [0.324, 7.213, 17.89], [6.074, 0.848, 18.6]]}, "structure_after_r2SCAN": {"cell_angstrom": [10.5, 10.5, 29.0], "elements": "Si O O Si O O Si O O O O O O O O O O O Si Si O Si O O O O Si Si O O Si O O Si Si O Si O Si Si O O O O Si Si O O O O O O O Si Si O O O Si Si Si O O Si O O O Si O O O Si O Hf Hf O Hf O O O Hf O O Hf O O O O O O Hf Hf Hf O O O O Hf O Hf Hf O O Hf Hf O O Hf O Hf Hf O Hf O Hf O Hf O O O O O Hf O O Hf O O O Hf O O O O O O O O O O O Hf O Hf O C O Sc O O Sc Sc O O C Sc O Sc O O Sc O O O O", "tags": "110110010111001001101111011001000100010100000111100100100011011010001010111222122112212221121211222211121221122221121111221122121121211221221112111111111111111111111", "positions_angstrom": [[4.354, 10.366, 11.495], [3.174, 6.484, 9.885], [6.627, 9.704, 5.378], [10.029, 0.967, 11.097], [5.152, 7.746, 15.135], [6.718, 4.893, 7.572], [4.509, 2.993, 8.285], [5.878, 2.948, 9.151], [7.6, 8.615, 7.669], [1.846, 3.146, 12.924], [5.91, 5.576, 11.873], [7.11, 9.765, 9.964], [5.556, 5.339, 5.234], [1.045, 4.351, 5.895], [4.108, 9.964, 9.916], [8.348, 3.036, 8.235], [1.243, 9.675, 5.509], [7.63, 4.702, 10.1], [1.679, 6.433, 10.569], [0.204, 8.68, 6.285], [4.144, 8.986, 12.279], [7.237, 10.308, 11.498], [4.287, 3.529, 12.121], [1.053, 7.833, 10.1], [4.457, 6.346, 7.354], [5.619, 1.864, 15.148], [4.902, 4.825, 12.847], [7.862, 9.688, 6.454], [9.864, 2.401, 6.198], [0.952, 4.973, 10.254], [4.021, 10.445, 8.394], [7.293, 3.114, 5.786], [2.915, 6.08, 5.261], [1.01, 3.365, 9.847], [3.371, 5.82, 8.417], [4.822, 3.277, 6.705], [7.117, 3.914, 8.815], [8.478, 0.872, 11.51], [1.555, 5.878, 6.151], [7.194, 5.994, 10.972], [3.652, 4.265, 8.834], [3.831, 10.454, 5.274], [1.917, 5.953, 7.732], [3.85, 1.557, 8.484], [6.113, 4.17, 6.233], [2.966, 2.573, 11.923], [6.74, 7.136, 9.88], [10.514, 5.752, 14.381], [5.817, 0.533, 11.737], [1.891, 1.73, 6.127], [5.171, 9.845, 7.413], [2.378, 2.747, 10.428], [8.015, 0.734, 6.943], [0.844, 2.901, 6.631], [9.1, 5.499, 15.208], [9.223, 9.119, 5.776], [2.683, 10.059, 7.559], [0.941, 3.118, 8.245], [10.491, 8.826, 9.449], [7.568, 8.392, 9.271], [2.395, 0.167, 6.072], [1.716, 6.599, 12.182], [8.013, 4.414, 14.841], [8.362, 2.306, 6.764], [10.495, 10.342, 10.028], [4.749, 7.971, 5.355], [0.517, 7.113, 5.893], [4.431, 6.442, 5.74], [9.089, 8.107, 9.732], [0.293, 8.938, 7.892], [10.346, 2.467, 10.586], [5.069, 9.499, 5.814], [0.851, 2.729, 17.024], [6.18, 9.358, 19.311], [6.781, 7.857, 16.318], [3.989, 9.232, 21.695], [5.106, 7.484, 21.984], [6.471, 0.481, 23.456], [10.23, 7.476, 19.924], [3.988, 5.737, 21.695], [5.104, 0.482, 21.981], [7.837, 4.499, 18.816], [7.718, 7.285, 18.083], [7.77, 9.226, 23.084], [3.989, 2.235, 21.693], [5.311, 8.76, 17.566], [9.239, 5.73, 21.696], [6.516, 2.227, 21.498], [8.914, 0.476, 23.506], [1.721, 9.608, 13.538], [6.468, 3.621, 15.936], [2.521, 9.231, 23.088], [1.26, 6.159, 19.356], [3.665, 3.984, 23.508], [3.398, 2.047, 15.445], [5.177, 4.068, 19.795], [8.914, 3.975, 23.505], [5.104, 3.985, 21.981], [8.919, 7.478, 23.512], [7.766, 2.226, 23.082], [8.166, 0.669, 17.501], [5.421, 4.513, 14.368], [0.96, 0.214, 19.795], [2.518, 2.233, 23.083], [6.32, 5.645, 19.1], [1.222, 3.983, 23.457], [9.241, 9.226, 21.695], [2.627, 9.522, 19.833], [5.572, 7.468, 19.854], [10.358, 7.478, 21.987], [10.354, 3.978, 21.982], [1.27, 9.221, 21.504], [7.769, 5.727, 23.084], [9.578, 1.707, 18.602], [9.443, 8.335, 18.325], [3.67, 7.485, 23.514], [0.939, 0.883, 17.988], [7.673, 9.579, 16.297], [4.881, 3.247, 17.288], [2.94, 2.027, 18.495], [6.517, 9.224, 21.5], [6.477, 7.478, 23.458], [4.869, 2.19, 19.021], [2.616, 7.606, 19.668], [6.472, 3.981, 23.456], [2.518, 5.733, 23.087], [2.525, 4.749, 15.345], [1.266, 2.226, 21.5], [4.556, 0.144, 19.866], [2.735, 3.377, 16.938], [6.517, 5.728, 21.499], [2.269, 5.206, 17.819], [1.267, 5.727, 21.502], [10.604, 4.41, 19.567], [10.086, 10.033, 17.304], [3.665, 0.484, 23.506], [9.238, 2.226, 21.692], [2.495, 9.878, 17.797], [1.227, 7.478, 23.463], [1.223, 0.483, 23.457], [2.648, 7.464, 15.424], [9.493, 3.658, 18.103], [8.129, 9.74, 19.106], [10.355, 0.477, 21.982], [8.379, 6.409, 11.958], [4.456, 1.338, 15.29], [8.358, 7.0, 15.116], [4.314, 5.984, 15.416], [3.749, 5.904, 13.332], [0.486, 0.608, 12.443], [1.224, 6.156, 16.226], [3.718, 9.04, 16.391], [4.343, 0.063, 15.278], [7.457, 9.144, 12.579], [0.671, 9.88, 12.91], [2.989, 7.909, 13.295], [3.354, 1.02, 12.041], [1.7, 4.953, 13.472], [10.272, 9.007, 12.696], [5.879, 5.649, 16.896], [8.708, 7.839, 13.169], [7.968, 2.563, 16.756], [9.773, 5.155, 16.664], [0.563, 7.279, 17.651], [6.346, 0.935, 18.368]]}, "run_times": ["melt and quench of 2 cells with the learned potential PET-MAD, 64 runs (165 atoms): 2,082 to 5,912 s each on 4 vCPUs (AMD EPYC, Intel Xeon).", "r²SCAN relaxation, 128 runs (165 atoms): 123 to 1,053 s each on 16 vCPUs (AMD EPYC, Intel Xeon).", "HSE06 single point, 4 runs (165 atoms): 531 to 640 s each on 16 vCPUs (AMD EPYC, Intel Xeon)."]}